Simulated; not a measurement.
{"formula": "K2MoCl4F2", "space_group": "P-1", "property": "effective masses", "method": {"name": "r²SCAN+U without spin–orbit coupling or phonons, as the bare bands' conductivity masses, averaged over each edge's carriers at 300 K", "program": "The DFT code and BoltzTraP2 26.3.1"}, "notes": ["A carrier's mass is the harmonic mean over directions.", "The distance to the next band is the least at one k-point, among the states within 0.1 eV of the edge.", "The moments are held in their order, which a real crystal may have lost at 300 K. Another order, even of nearly the same energy, can halve or double a heavy mass.", "Values are capped at 50 mₑ. A heavier mass is only rough, and the interpolation's noise can make it far too light.", "These masses can depend strongly on the U, and with the same U two codes differed by a quarter in one of our tests. Real carriers in such a crystal may hop as small polarons, which are left out.", "The remaining notes are on the crystal's structure and ground state.", "The gap in r²SCAN+U may be too narrow, but a U on Mo or W can also open a gap in a crystal that is really a metal.", "r²SCAN+U can choose the wrong magnetic order, or give one to a crystal that really has none.", "With a U, an order of the d orbitals can distort a crystal far more than it really does."], "caution": "Some of these results are doubtful; see the notes after them.", "structure": {"cell": {"a": 5.614, "b": 6.421, "c": 6.46, "alpha": 66.29, "beta": 78.23, "gamma": 84.88}, "sites": [["K", "2i", 0.338, 0.2873, 0.371], ["Mo", "1a", 0, 0, 0], ["Cl", "2i", 0.1947, 0.8152, 0.3363], ["Cl", "2i", 0.2127, 0.3444, 0.8907], ["F", "2i", 0.2608, 0.9077, 0.8063]], "relaxed_in": "r²SCAN+U (U = 2.7 eV on Mo)", "starting_structure": "a calculated one from the Alexandria database"}, "values": {"electron_mass_mₑ": 7.0, "electron_masses_by_direction_mₑ": {"along b": 2.4, "at 5° from a": "over 50", "normal to the ab plane": "over 50"}, "electron_density_of_states_mass_mₑ": 9.2, "effective_density_of_conduction_states_at_300_K_per_cm3": 7e+20, "distance_to_the_next_conduction_band_of_its_spin_eV": 1.1, "hole_mass_mₑ": 26, "hole_masses_by_direction_mₑ": {"at 18° from the normal to the bc plane": 11, "at 18° from b": "over 50", "at 12° from the normal to the ab plane": "over 50"}, "hole_density_of_states_mass_mₑ": 13, "effective_density_of_valence_states_at_300_K_per_cm3": 1.2e+21, "distance_to_the_next_valence_band_of_its_spin_eV": 0.29}, "ground_state": {"method": "r²SCAN+U", "program": "dft", "energy_above_hull_meV_per_atom": 10, "magnetic_order": "antiferromagnetic"}, "notes_on_the_results": {"notes": ["Electrons: 2.38 mₑ along b, 87 at 5° from a and 26000 normal to the ab plane, with a harmonic mean of 6.95. Their density-of-states mass, with all bands and valleys, is 9.18 mₑ. At the edge's own wavevector, the next band of its spin lies 1.13 eV higher. Among the states within 0.1 eV of the edge, that vertical distance falls to about 1.10 eV.", "Holes: 10.7 mₑ at 18° from the normal to the bc plane, 57 at 18° from b and 170 at 12° from the normal to the ab plane, with a harmonic mean of 25.6. Their density-of-states mass, with all bands and valleys, is 13.2 mₑ. At the edge's own wavevector, the next band of its spin lies 0.41 eV lower. Among the states within 0.1 eV of the edge, that vertical distance falls to about 0.29 eV.", "The magnetic cell is twice as large as the crystal's primitive cell. That folds the bands, so the next band can be the same one, brought from another wavevector.", "The remaining notes are on the crystal's structure and ground state.", "The crystal's relaxation began in space group C2/m with 9 atoms in the primitive cell, and didn't keep that symmetry."], "on_the_method": {"known_error": "We have no test on magnets or on bands as narrow as its electrons' and holes', whose masses depend strongly on the functional and the U, and whose real carriers often hop as small polarons."}}, "run_times": {"this_property": ["r²SCAN+U single point with band energies, 4 runs (18 atoms, 108 k-points, spin-polarised): from 59 s (bands at 71 k-points) to 1.8 min (bands at 320 k-points) on 16 vCPUs (Intel Xeon), summing to 6.4 min.", "BoltzTraP2, band interpolation and Boltzmann transport (18 atoms, 6 bands, 337 irreducible k-points): 3 s on 4 vCPUs (Intel Xeon).", "Together these used 1.7 vCPU-hours."]}}